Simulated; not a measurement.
{"formula": "Zr2IrGa2", "space_group": "P4/mnc", "property": "optical response and colour of a metal", "method": {"name": "r²SCAN", "program": "dft", "known_error": "In our tests on 21 metals, its reflectance near 633 nm missed the measured one by 4 percentage points in the median, but by 19 to 28 in copper, TiN and AuAl₂, and in an earlier test by 38 in VN."}, "notes": ["The spectrum is that of independent particles, without local fields or spin–orbit coupling. The free electrons' damping isn't calculated, but taken as 0.1 eV. The transitions between bands are smeared by 0.1 eV, and their lifetimes, which would smooth peaks and dips, are left out.", "A reflectance is a flat surface's at normal incidence, and the colour is that of its mirror reflection in daylight. They and ε are means over polarisations. The film is free-standing and has that mean ε, and the sunlight is AM1.5G. The sphere is far smaller than the wavelength, and a value for a range is a mean over photon energy."], "caution": "Some of these results are doubtful; see the notes after them.", "values": {"unscreened_plasma_energy_of_free_electrons_eV": null, "polarisation_of_plasmon_and_onset": "none, as they are those of the mean ε", "lowest_plasmon_eV": null, "interband_onset_eV": null, "reflectance_percent": {"450 nm": 49, "550 nm": 49, "633 nm": 51, "650 nm": 51}, "permittivity_at_633_nm": {"ε1": 7.9, "ε2": 21}, "interband_ε2": {"0.5 eV": 23, "0.75 eV": 25, "1 eV": 26, "1.25 eV": 30, "1.5 eV": 28, "2 eV": 21, "3 eV": 17, "5 eV": 10}, "colour_CIELAB": {"L*": 76, "a*": 1, "b*": 1, "C*": 1}, "sunlight_absorbed_by_an_opaque_piece_percent": 47, "daylight_through_a_10_nm_film_percent": 21, "width_of_hyperbolic_range_eV": 0.0, "absorption_of_a_small_sphere_in_water_um2_per_um3": {"400 to 700 nm": 11, "700 to 1350 nm": 3.4}, "mean_interband_ε2_from_800_to_2500_nm": 27}, "structure": {"cell": {"a": 6.628, "c": 7.989}, "sites": [["Zr", "8h", 0.1705, 0.3251, 0], ["Ir", "4e", 0, 0, 0.2962], ["Ga", "8g", 0.1335, 0.6335, 0.25]], "relaxed_in": "r²SCAN", "starting_structure": "a calculated one from the Alexandria database"}, "ground_state": {"method": "r²SCAN", "program": "dft", "energy_above_hull_meV_per_atom": 17, "magnetic_order": "none"}, "notes_on_the_results": {"notes": ["In this method it is a semimetal, whose few free carriers depend on how the Fermi level is smeared. Their plasma energy comes out about 1.5 eV (1.4 across c and 1.7 along c), which is too rough to count as a value, and the plasmon gets none either.", "Up to 8 eV, the mean ε₂ of the transitions between bands has local peaks of 30 at 1.3 eV and 10 at 6.0 eV. It is already over 1 at 0.3 eV, the lowest energy that is looked at, so no onset is given.", "At 633 nm, depending on the polarisation, it reflects 52% across c and 48% along c, a contrast of 4 points.", "The absorption of a small sphere of it in water has no strong, clear peak between 0.5 and 5 eV, but rises to 48 μm² per μm³ by 5 eV. The sphere's plasmon needs ε₁ near −3.5 and a small ε₂.", "From 3.28 eV to 4.32 eV, ε₁ is negative for one polarisation and positive for another, and that is the widest of several such stretches. But to count as hyperbolic it has to be larger in size than ε₂ in both, and no such range is 0.05 eV wide. Within that stretch it comes nearest at 3.48 eV, where ε is −1.5 + 15i across c and 4.7 + 16i along c."]}, "run_times": {"this_property": ["r²SCAN single point with independent-particle optics (20 atoms, 192 k-points, 48-point k-mesh for the optics, 301 bands, k·p interpolation between the k-points): 2.6 min on 4 vCPUs (AMD EPYC)."]}}